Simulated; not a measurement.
{"formula": "Zr5Al", "space_group": "Cm", "property": "orbital make-up of the electronic states", "method": {"name": "r²SCAN, with Löwdin's projections of the states", "program": "our DFT code", "known_error": "In our tests on 61 crystals, our DFT code and VASP agreed within 0.05 eV on a centre and 1 point on a share nine times in ten, but another choice of orbitals often changes a share by 10 to 60% of itself, and typically moves a centre by 0.1 eV, or by 0.3 for an early metal's d and 0.7 for a metal's p."}, "notes": ["Our DFT code projects the states on free atoms' orbitals, made orthogonal by Löwdin's method, and our own script averages over energy, so counts and shares are approximate.", "A shell's centre is the mean energy of the middle 80% of its filled states, over all its element's atoms, and its marks are the means around their 10% and 90% points. Its count includes its share of the bonds, so a formally empty shell has one too.", "Energies are from the Fermi level, and states are counted down to −17 eV. A shell may have gaps between its marks, so its centre is a mean and needn't be a level. Weight in a distant band can pull a mark far out, and the centre too.", "Densities of states are of both spins, and are converged to about 5%, except beside narrow peaks and in dips. Those at the Fermi level are averaged over about 0.1 eV, so beside a steep edge they take in its tail.", "The rest of the states lies in shells that aren't named, such as most elements' outer s, or in no orbital, as between the atoms. Most metals' empty p shells aren't projected on, so their neighbours' counts and shares take in part of that weight."], "caution": "The crystal's structure or ground state is in some doubt; see the notes after the results.", "structure": {"cell": {"a": 11.483, "b": 3.185, "c": 7.523, "beta": 105.07}, "sites": [["Zr", "2a", 0, 0, 0], ["Zr", "2a", 0.0379, 0, 0.6227], ["Zr", "2a", 0.3138, 0, 0.6792], ["Zr", "2a", 0.3692, 0, 0.2644], ["Zr", "2a", 0.6491, 0, 0.3357], ["Al", "2a", 0.7163, 0, 0.9541]], "relaxed_in": "r²SCAN", "starting_structure": "a calculated one from the Alexandria database"}, "values": {"filled_shells": {"Zr 4d": {"electrons_per_atom": 3.1, "centre_eV": -1.5, "lower_mark_eV": -3.0, "upper_mark_eV": -0.3}, "Al 3p": {"electrons_per_atom": 2.3, "centre_eV": -2.36, "lower_mark_eV": -4.7, "upper_mark_eV": -0.6}}, "states_at_the_fermi_level_per_eV_per_atom": 0.83, "mean_states_per_eV_per_atom_in_ranges_from_the_fermi_level": {"−1.5 to 0 eV": 1.07, "−0.3 to 0 eV": 0.9, "0 to 0.3 eV": 1.04, "0 to 1.5 eV": 1.1}, "shares_at_the_fermi_level_percent": {"Zr 4d": 83, "Al 3p": 5, "the rest": 12}, "states_at_the_fermi_level_per_eV_per_atom_of_its_element": {"Zr 4d": 0.83, "Al 3p": 0.26}}, "ground_state": {"method": "r²SCAN", "program": "our DFT code", "energy_above_hull_meV_per_atom": 86, "magnetic_order": "none"}, "notes_on_the_results": {"notes": ["Within 1.5 eV of the Fermi level the density of states, per eV and atom and averaged over about 0.1 eV, is highest (1.51) at +0.60 eV. It stays above half of that from −0.08 to +1.18 eV. Within 1.5 eV of the Fermi level it is lowest (0.72) at +1.25 eV.", "The remaining notes are on the crystal's structure and ground state.", "Another structure of this formula, one from Alexandria in space group Cmmm, lies 50 meV per atom below the crystal."]}, "run_times": {"this_property": ["Our DFT code, r²SCAN single point with density of states (6 atoms, 720 k-points, 3,969-point k-mesh for the density of states): 88 s on 16 vCPUs (Intel Xeon)."]}}